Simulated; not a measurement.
{"formula": "Y2NbRu3", "space_group": "Cmmm", "property": "electric field gradients and quadrupole couplings", "method": {"name": "r²SCAN", "program": "dft", "known_error": "In our tests on 74 crystals, 83 quadrupole couplings of various elements lay typically 10% from the measured ones, and within 25% four times in five, though small ones can be far off."}, "notes": ["The gradients are for atoms at rest. Vzz is the tensor's principal value of largest size. A coupling is the size of eQVzz/h, for the isotope's tabulated quadrupole moment Q (Stone, IAEA, INDC(NDS)-0833, 2021). A site's number counts its element's sites in the structure's order."], "caution": "Some of these results are doubtful; see the notes after them.", "structure": {"cell": {"a": 4.66, "b": 13.962, "c": 6.727}, "sites": [["Y", "2a", 0, 0, 0], ["Y", "2d", 0, 0, 0.5], ["Y", "4i", 0, 0.3341, 0], ["Nb", "4j", 0, 0.3318, 0.5], ["Ru", "4l", 0, 0.5, 0.2694], ["Ru", "8n", 0, 0.174, 0.2767]], "relaxed_in": "r²SCAN", "starting_structure": "a guess, made by putting other elements into a known structure and scaling its cell"}, "values": {"sites": {"Y1": {"Vzz_1e21_V_per_m2": 2.04, "asymmetry": 0.72}, "Y2": {"Vzz_1e21_V_per_m2": 3.9, "asymmetry": 0.17}, "Y3": {"Vzz_1e21_V_per_m2": -3.2, "asymmetry": 0.38}, "Nb": {"Vzz_1e21_V_per_m2": 0.51, "asymmetry": 0.13, "Vzz_axis": "along a", "isotope": "93Nb", "quadrupole_coupling_size_MHz": 3.96, "highest_NQR_line_MHz": 0.659}, "Ru1": {"Vzz_1e21_V_per_m2": 1.99, "asymmetry": 0.15, "isotope": "101Ru", "quadrupole_coupling_size_MHz": 22.2, "highest_NQR_line_MHz": 6.62}, "Ru2": {"Vzz_1e21_V_per_m2": -2.01, "asymmetry": 0.33, "isotope": "101Ru", "quadrupole_coupling_size_MHz": 22.4, "highest_NQR_line_MHz": 6.58}}}, "ground_state": {"method": "r²SCAN", "program": "dft", "energy_above_hull_meV_per_atom": 17, "magnetic_order": "none"}, "notes_on_the_results": {"notes": ["At Nb, a coarser mesh of k-points changes the gradient by 14%.", "By Löwdin's projections, Nb's d orbitals hold 4.02 electrons, and dxy + dx²−y² − (dxz + dyz)/2 − dz² is +0.02, with z along the axis of Vzz. These counts move charge from anions to cations, so they compare only between sites with like neighbours, and to about 0.03 electron. A positive imbalance makes Vzz more positive, but uneven p orbitals, which aren't counted, often outweigh it.", "At Y1, Y2, Y3, Ru1 and Ru2, a coarser mesh of k-points may change the gradient by up to a quarter, or by 0.04 × 10²¹ V/m² where it is small.", "The remaining notes are on the crystal's structure and ground state.", "The crystal lies 17 meV per atom above another structure of this formula, one from our own calculations in space group Pmmm."]}, "run_times": {"this_property": ["r²SCAN single point with electric field gradients, 2 runs (12 atoms): 12 s (432 k-points) and 19 s (900 k-points) on 16 vCPUs (AMD EPYC).", "r²SCAN single point (12 atoms, 432 k-points): 17 s on 16 vCPUs (AMD EPYC).", "Together these used 13 vCPU-minutes."]}}